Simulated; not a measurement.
{"formula": "CaCu2SiSe4", "space_group": "I-42m", "property": "Raman spectrum", "method": {"name": "harmonic modes at Γ, from force constants, Born charges and Raman tensors by perturbation theory in r²SCAN, with Placzek's formula for a powder's areas at 532 nm and 300 K, off resonance", "program": "The DFT code, with our own scripts for the modes, their symmetries and their areas", "known_error": "In our tests on 40 insulators, half of 110 measured Raman lines were met within 1.4%, and nine in ten within 7%; the line of largest area was the one that is measured strongest in 8 of 10 crystals (whose spectra we took from memory), and no efficiency was set against a measured one."}, "notes": ["Strongest means of largest area. Widths aren't calculated, and a narrow line may stand taller.", "Only a few kinds of bond are examined in naming a mode's motion, so it may also stretch others.", "Copper's filled 3d levels lie too high in r²SCAN, which often makes the gap far too narrow, so the electrons' response may be several times too large.", "Stability away from Γ wasn't calculated.", "The remaining notes are on the crystal's structure and ground state.", "r²SCAN puts Cu's and Ag's filled d levels too high, so such a compound's gap is typically 0.6 to 1.1 eV too narrow, and can close."], "caution": "Some of these results are doubtful; see the notes after them.", "values": {"lines_allowed_by_symmetry": 14, "strongest_line_cm-1": 227, "strongest_line_percent_of_area": 38, "strongest_line_efficiency_1e-9_per_cm_per_sr": 2200, "total_efficiency_1e-9_per_cm_per_sr": 6000, "lines": [{"frequency_cm-1": 39, "symmetry": "E", "area_percent_of_strongest": null, "kinetic_energy_and_motion": "Se 59%, Cu 25%, Ca 16%"}, {"frequency_cm-1": 61, "symmetry": "B1", "area_percent_of_strongest": 2, "kinetic_energy_and_motion": "Cu 91%"}, {"frequency_cm-1": 75, "symmetry": "B2", "area_percent_of_strongest": 3, "kinetic_energy_and_motion": "Ca 62%, Se 21%"}, {"frequency_cm-1": 94, "symmetry": "E", "area_percent_of_strongest": 8, "kinetic_energy_and_motion": "Cu 65%, Se 28%"}, {"frequency_cm-1": 122, "symmetry": "B2", "area_percent_of_strongest": 3, "kinetic_energy_and_motion": "Cu 60%, Se 31%"}, {"frequency_cm-1": 145, "symmetry": "A1", "area_percent_of_strongest": 31, "kinetic_energy_and_motion": "Se 100%"}, {"frequency_cm-1": 154, "symmetry": "E", "area_percent_of_strongest": "<1", "kinetic_energy_and_motion": "Cu 56%, Se 40%"}, {"frequency_cm-1": 172, "symmetry": "B1", "area_percent_of_strongest": 22, "kinetic_energy_and_motion": "Se 91%"}, {"frequency_cm-1": 185, "symmetry": "E", "area_percent_of_strongest": 86, "kinetic_energy_and_motion": "Se 62%, Cu 27%"}, {"frequency_cm-1": 203, "symmetry": "B2", "area_percent_of_strongest": 2, "kinetic_energy_and_motion": "Se 70%, Ca 25%"}, {"frequency_cm-1": 206, "symmetry": "E", "area_percent_of_strongest": 8, "kinetic_energy_and_motion": "Ca 64%, Se 31%"}, {"frequency_cm-1": 227, "symmetry": "A1", "area_percent_of_strongest": 100, "kinetic_energy_and_motion": "Se 100%"}, {"frequency_cm-1": 403, "symmetry": "E", "area_percent_of_strongest": "<1", "kinetic_energy_and_motion": "Si 81%, Se 19%; stretches Si–Se"}, {"frequency_cm-1": 411, "symmetry": "B2", "area_percent_of_strongest": "<1", "kinetic_energy_and_motion": "Si 84%, Se 16%; stretches Si–Se"}], "optical_modes_by_where_symmetry_allows_them": {"Raman": "2A1 + 2B1", "Raman and infrared": "4B2 + 6E", "neither Raman nor infrared": "A2"}, "mean_electronic_permittivity": 6.99}, "structure": {"cell": {"a": 6.155, "c": 9.747}, "sites": [["Ca", "2a", 0, 0, 0], ["Cu", "4d", 0, 0.5, 0.25], ["Si", "2b", 0, 0, 0.5], ["Se", "8i", 0.2103, 0.2103, 0.3605]], "relaxed_in": "r²SCAN", "starting_structure": "a calculated one from the Alexandria database"}, "ground_state": {"method": "r²SCAN", "program": "dft", "energy_above_hull_meV_per_atom": 64, "magnetic_order": "none"}, "notes_on_the_results": {"notes": ["Its lines under 50 cm⁻¹ aren't counted among the strongest, in the shares or in the efficiencies. They lie close to the laser's own line, and their areas go nearly as the inverse square of an unsure frequency. As calculated, and in percent of the strongest line above 50 cm⁻¹, the area is 3 at 39 cm⁻¹.", "The line at 185 cm⁻¹ is 86% as strong as the strongest, so a small error could make them change places.", "In the vibration at 227 cm⁻¹, with the largest move of an atom taken as 0.1 Å, the first-order changes of length include +0.10 Å for Si–Se (2.28 Å long), −0.04 Å for Cu–Se (2.45 Å long) and −0.05 Å for Ca–Se (2.87 Å long).", "With a least direct gap of only 1.68 eV in r²SCAN, the Raman strengths are rough, and in our test a gap of 1.2 eV gave ZnO the wrong strongest line. They grow fast as a gap narrows, so any error in the gap shows in them, and a laser of 2.33 eV that is near the real gap, or above it, gives other strengths, by resonance.", "Polar modes are given at their transverse frequencies, with only the Raman area that is scattered within about 15 cm⁻¹ of those. Their longitudinal and oblique waves scatter at other frequencies, up to 435 cm⁻¹, and are left out of the lines, the total and the shares."]}, "run_times": {"this_property": ["r²SCAN DFPT Γ-point phonons, permittivity and Born charges with their ground state (8 atoms, 75 k-points, further k-points of its own for the field's response): 53 s on 16 vCPUs (Intel Xeon).", "r²SCAN DFPT Raman tensors and χ⁽²⁾ with their ground state (8 atoms, 4×4×4 k-mesh, 7×7×7 k-mesh for the density and further k-points of its own for the field's response): 6.8 min on 16 vCPUs (Intel Xeon).", "Together these used 2.1 vCPU-hours."]}}